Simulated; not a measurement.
{"property": "binding of a point defect to a dislocation", "host": "SiC", "host_structure": "4H", "dislocation": "basal 90° Shockley partial", "burgers_vector": "1/3⟨1-100⟩, 1.78 Å long", "line": "⟨11-20⟩", "glide_plane": "(0001)", "core": "C core", "form": "glide set, with the single-period reconstruction, which in r²SCAN lies 0.08 eV/Å above the lowest form found", "defect": "Fe in place of Si", "series": ["Substitutes for Si, and its vacancy, at the basal 90° Shockley partial (C core; single period) in 4H-SiC, by defect", "Fe in place of Si at the dislocations of 4H-SiC, by dislocation"], "definition": "The defect's energy in the perfect crystal less that at its best place found at the core, each over the same cell without it, so that a positive value means attraction. The defect is defined by the atoms added and removed, and may take any shape. The main value has the Fermi level at the middle of each method's own gap, and on each side the charge that HSE06 makes stable there, among those found. The cores' own bands keep their filling.", "cell": "A periodic cell of 896 atoms, 12.3 Å long along the line, has two straight dislocations of opposite sign, joined by a ribbon of single Shockley stacking fault. Each lies 19 Å from the nearest other, and the cell was strained to cancel its mean stress, except along the line. The two cores are chemically unlike. One dislocation takes the defect.", "method": "Plane-wave PAW DFT in our DFT code, at 0 K, with no vibrations or spin–orbit coupling. Every run has a cutoff of 330 eV (the middle of its fade, and below the program's default for many elements) and Gaussian smearing of 0.01 eV. r²SCAN relaxed the structures, at its own lattice. The values in HSE06 and a dielectric-dependent r²SCAN hybrid (15.1% exact exchange, which is 1/ε∞ in r²SCAN) are single points on those. Each supercell's energy follows our DFT code's search for lower electronic states, magnetic ones included. The reference is a perfect supercell of 896 atoms with the same length along the line. Forces are under 0.02 eV/Å, at the k-point (¼, ¼, ¼). Charged cells have Kumagai and Oba's correction, with r²SCAN's static permittivity (a mean of 10.0), and the two cells are aligned by the potential at the atoms farthest from the cores. A charge counts only where our own test finds its carriers bound to the defect, and not spread through the cell or along a core. A carrier that only a hybrid's own relaxation would trap is missed.", "search": "At the core the learned potential PET-OMat made 56 relaxations, from unlike sites and from random leaps. At each charge of the main search another learned potential relaxed 33 starts. DFT relaxed 16 structures: the lowest of those and some sites picked for their strain or bonding, and at other charges its own lowest and some with a bond opened. The perfect crystal was searched likewise, with 10 in DFT. At the charge +1 in the perfect crystal, HSE06 was also run on a structure of higher spin (4 C at 1.93 Å), which in r²SCAN has 3 μB and lies 0.10 eV above the best. Each hybrid that ran at that charge takes the lower of the two, which in HSE06 is that structure.", "known_errors": "This kind of calculation missed its small check against measurements. In Si, r²SCAN binds neutral O 44% and neutral B 90% more strongly than measured, and neutral Au 53% more weakly, though measurements average over sites. A weaker check of sites, mostly against images of nitride alloys, passed with 9 of 10: in eight cases in GaN, AlN and diamond (four from one experiment) r²SCAN puts the solute on the observed side of the core, as its size alone would, and in GaN it picks the dislocation that gathers more Al, but not the one that gathers more Mg. Binding energies in other hosts, and the charge levels, are unchecked. In 15 repeats, a cell with 1.8 times the atoms changed r²SCAN's binding by 0.025 eV (3%) on average, and by up to 0.08 eV (20%) for a charged dopant in GaAs. In 5, a longer line changed it by 0.016 eV (1%) on average. In 29 random cases, two searches from different seeds, one twice as wide and neither with exchanges of atoms, gave main values within 0.05 eV in 25. For a vacancy and an interstitial in SiC they differed by 0.6 and 0.7 eV (19 and 66%). In 6 cases the energy at some charge differed by over 0.1 eV, so the other charges and the levels are less sure. On 67 bindings in 14 semiconductors, r²SCAN in VASP differed by 0.024 eV (2%) on average, and at most by 0.18 eV (43%), for Cu in InP. That leaves out five in which VASP ended in another spin state, and those in which it gave no value. In 58 tests of r²SCAN, PBEsol and RPBE on small cells, these settings gave forces within 0.5% of those at 600 eV with the default cores.", "charge": {"at_the_core": 0, "in_the_perfect_crystal": -1}, "binding_energy_eV": {"r²SCAN": 0.9, "HSE06": 0.78, "dielectric-dependent r²SCAN hybrid": 0.72}, "by_charge": {"+2": {"r²SCAN at the core": "leaves holes in a band", "r²SCAN in the perfect crystal": "4 C at 1.88–1.89 Å, 2.0 μB, and metastable, as freeing carriers to a band gains 0.06 eV"}, "+1": {"r²SCAN at the core": "4 C at 1.87–2.07 Å, 3.0 μB", "r²SCAN in the perfect crystal": "4 C at 1.88–1.89 Å, 1.0 μB", "binding_eV": {"r²SCAN": 1.45, "HSE06": 1.78}}, "0": {"r²SCAN at the core": "4 C at 1.88–2.09 Å, 4.0 μB", "binding_eV": {"r²SCAN": 1.36, "HSE06": 1.48}}, "−1": {"r²SCAN at the core": "4 C at 1.95–2.10 Å, 5.0 μB", "r²SCAN in the perfect crystal": "4 C at 2.00 Å, 5.0 μB", "binding_eV": {"r²SCAN": 0.68, "HSE06": 0.67}}, "−2": {"r²SCAN at the core": "leaves electrons in a band", "r²SCAN in the perfect crystal": "4 C at 2.02–2.03 Å, 4.0 μB"}}, "charge_levels": {"about": "Transitions between the charges that count, in eV above the perfect crystal's valence edge, so with no shallow, hydrogen-like ones. HSE06 has only the charges that r²SCAN makes stable, or nearly so, in or near its gap, at the core or in the crystal. The core's are given only within the window in which the clean core stays neutral, as judged by the clean array's bands and by opening a bond to trap two carriers.", "r²SCAN": {"crystal's_gap": 2.61, "in_the_perfect_crystal": {"+1/0": 0.52, "0/−1": 0.84}, "window": [0.51, 2.07], "at_the_core": {"+1/0": 0.6, "0/−1": 1.53}, "binding_eV_with_the_Fermi_level_at_the_window's_ends": [1.45, 0.68]}, "HSE06": {"crystal's_gap": 3.14, "in_the_perfect_crystal": {"+2/+1": 0.03, "+1/0": 0.46, "0/−1": 0.88, "−1/−2": 2.86}, "window": [0.51, 2.61], "at_the_core": {"+1/0": 0.77, "0/−1": 1.68}, "binding_eV_with_the_Fermi_level_at_the_window's_ends": [1.73, 0.67]}}, "by_place": {"about": "r²SCAN's binding at each unlike place that it relaxed, with the charge 0 there and in the perfect crystal. The crystal has hexagonal and cubic sites, and the reference is the lower, so a place of the other sort includes their difference.", "columns": ["x from the core's middle (Å)", "y", "the clean site's volume (% over the crystal's)", "nearest atoms", "binding (eV)"], "rows": [[1.5, 0.6, 2.7, "4 C at 1.88–2.09 Å", 1.36], [-1.6, 0.6, 2.1, "4 C at 1.88–2.10 Å", 1.29], [0.4, 3.1, 6.3, "4 C at 1.96–2.05 Å"], [-1.3, -1.9, -4.9, "4 C at 1.91–1.96 Å"], [1.2, -1.9, -5.9, "4 C at 1.90–1.97 Å"], [-5.8, -9.4, 0.3, "4 C at 1.95–1.96 Å", -0.01, "between the dislocations"]]}, "structures_in_r²SCAN": {"about": "Of the main states. Atoms are given in Å from the guest, with z along the line, and at the core y normal to (0001). The crystal's nearest neighbours are 1.89 Å apart. A Löwdin charge depends on its basis, and suits only a comparison of the two places.", "clean_core": {"period_ang": 3.08, "in_6.16_ang_of_line": {"rings_of_3_4_5_or_7_atoms": {"5": 2, "7": 6}, "atoms_without_their_four_usual_neighbours": {"C bonded to 1 C and 3 Si": 4}}, "shortest_and_longest_bonds_ang": {"Si–C": [1.82, 1.99], "C–C": [1.72, 1.72]}, "least_and_greatest_bond_angle_deg": [96, 134]}, "at_the_core": {"ang_from_the_core's_middle": 1.6, "side": "away from the extra half-plane (stretched)", "clean_site's_Voronoi_volume_percent_over_the_crystal's": 2.7, "clean_site's_neighbours": {"C": 4}, "electron's_potential_energy_at_the_clean_site_over_the_far_atoms'_eV": -0.18, "nearest_atoms": "4 C at 1.88–2.09 Å", "ang_off_its_site": 0.11, "host_atoms_that_moved_over_0.3_bonds": 0, "Lowdin_charge_e": 1.28, "moment_added_to_the_cell_muB": 4.0, "guest's_Hirshfeld_moment_muB": 3.21, "atoms": ["Fe 0.00 0.00 0.00", "C -0.71 -0.78 -1.56", "C -0.13 2.01 -0.34", "C -0.84 -0.78 1.71", "C 1.99 -0.60 -0.24", "C -2.18 -0.72 -0.83", "Si -0.30 -2.56 1.30", "Si -1.06 2.53 1.18", "Si 0.08 0.02 3.04", "Si 2.78 0.10 1.30", "Si 1.67 2.59 -0.32", "Si 0.14 0.04 -3.14", "Si -0.26 -2.63 -1.80", "Si -3.11 0.04 0.85", "Si 2.82 0.10 -1.76", "Si 2.27 -2.45 -0.28", "Si -1.06 2.56 -1.89", "C -2.34 -0.76 2.29", "C -0.10 1.92 2.78"]}, "in_the_perfect_crystal": {"nearest_atoms": "4 C at 2.00 Å", "ang_off_its_site": 0.0, "host_atoms_that_moved_over_0.3_bonds": 0, "Lowdin_charge_e": 1.37, "moment_added_to_the_cell_muB": 5.0, "guest's_Hirshfeld_moment_muB": 3.66, "charge_correction_eV": 0.07, "atoms": ["Fe 0.00 0.00 0.00", "C -0.95 -0.67 1.63", "C -0.94 -0.67 -1.63", "C 1.89 -0.67 0.00", "C 0.00 2.00 0.00", "Si -0.01 -0.01 3.07", "Si -0.01 -0.01 -3.08", "Si 2.67 -0.01 1.53", "Si 2.67 -0.01 -1.53", "Si -2.66 -0.01 -1.55", "Si -2.66 -0.01 1.55", "Si 1.78 -2.51 0.00", "Si 1.77 2.52 0.00", "Si -0.89 -2.51 -1.55", "Si -0.89 -2.51 1.55", "Si -0.89 2.52 1.53", "Si -0.89 2.52 -1.53"]}}, "run_times": ["r²SCAN relaxation of the host alone in the dipole's cell, with a search for lower electronic states, in our DFT code (896 atoms): 529 s on 32 vCPUs (AMD EPYC).", "a search of a defect's sites and shapes, with the learned potential PET-OMat, 2 runs (896 atoms): 216 to 282 s each on 16 vCPUs (AMD EPYC).", "r²SCAN relaxation of the defect in the dipole's cell, with a search for lower electronic states, in our DFT code, 16 runs (896 atoms): 74 to 109 s each on one H100.", "relaxations with a learned potential, and not DFT, 10 runs (896 atoms): 7 to 12 s each on one shared H100.", "HSE06 single point of the defect in the dipole's cell, with a search for lower electronic states, in our DFT code, 3 runs (896 atoms): 249 to 349 s each on one H100.", "HSE06 single point of the host alone in the dipole's cell, with a search for lower electronic states, in our DFT code (896 atoms): 61 s on one H200.", "r²SCAN relaxation of carriers that the clean core traps, in the dipole's cell, with a search for lower electronic states, in our DFT code, 2 runs (896 atoms): 3,020 to 3,118 s each on 32 vCPUs (AMD EPYC).", "dielectric-dependent r²SCAN hybrid single point of the defect in the dipole's cell, with a search for lower electronic states, in our DFT code (896 atoms): 274 s on one H100.", "dielectric-dependent r²SCAN hybrid single point of the host alone in the dipole's cell, with a search for lower electronic states, in our DFT code (896 atoms): 83 s on one H100.", "r²SCAN relaxation of the host alone in the perfect supercell, with a search for lower electronic states, in our DFT code (896 atoms): 455 s on 32 vCPUs (AMD EPYC).", "r²SCAN relaxation of the defect in the perfect supercell, with a search for lower electronic states, in our DFT code, 10 runs (896 atoms): 64 to 241 s each on one H100.", "HSE06 single point of the defect in the perfect supercell, with a search for lower electronic states, in our DFT code, 6 runs (896 atoms): 127 to 585 s each on one H100.", "HSE06 single point of the host alone in the perfect supercell, with a search for lower electronic states, in our DFT code (896 atoms): 61 s on one H200.", "dielectric-dependent r²SCAN hybrid single point of the defect in the perfect supercell, with a search for lower electronic states, in our DFT code (896 atoms): 204 s on one H100.", "dielectric-dependent r²SCAN hybrid single point of the host alone in the perfect supercell, with a search for lower electronic states, in our DFT code (896 atoms): 88 s on one H100."]}